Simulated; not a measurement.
{"formula": "Sc2WO6", "space_group": "P4_2/mnm", "property": "point defect", "of": {"defect": "Cl on O's site", "site": ["O", "4f", 0.2875, 0.2875, 0]}, "method": {"name": "HSE06 supercell at one k-point, with the atoms held where r²SCAN left them after a search in PBEsol, and corrected for its size", "program": "VASP 6.6.1, with our DFT code for the band gap and the permittivities, and pydefect 0.10.1 for the correction"}, "notes": ["Only the nearest neighbours are listed, so longer bonds may be left out.", "In such a compound of W, HSE06's gap may be too wide as well as too narrow, and the levels' depths err with it.", "The remaining notes are on the crystal's structure and ground state.", "The gap in r²SCAN is typically 20 to 30% too narrow, by our tests.", "With spin–orbit coupling a gap in r²SCAN is usually too narrow, so it needn't be nearer the real one than the gap without."], "caution": "Some of these results are doubtful; see the notes after them.", "values": {"host_band_gap_eV": 3.93, "stable_charges": [1, 0], "further_charges_may_be_stable": true, "transition_levels": [{"charges": "+1/0", "above_valence_band_eV": 3.34, "below_conduction_band_eV": 0.59}]}, "structure": {"cell": {"a": 4.755, "c": 9.333}, "sites": [["Sc", "4e", 0, 0, 0.3336], ["W", "2a", 0, 0, 0], ["O", "4f", 0.2875, 0.2875, 0], ["O", "8j", 0.3102, 0.3102, 0.347]], "relaxed_in": "r²SCAN", "starting_structure": "a calculated one from the Alexandria database"}, "ground_state": {"method": "r²SCAN", "program": "our DFT code", "energy_above_hull_meV_per_atom": 9, "magnetic_order": "none"}, "notes_on_the_results": {"notes": ["Charges from +1 to −1 were calculated, in a supercell of 72 atoms whose images lie 9.5 Å apart. There, at one mean-value k-point, away from Γ, VASP relaxed eleven defect structures with PBEsol, and then, with r²SCAN, the best at each charge that the defect held. A relaxation stops, often at its first step in the second functional, once it is predicted to gain under 4 meV more in the first or 8 meV in the second, and that gain is counted. One that runs out of steps may have up to 50 meV left. The size correction (after Kumagai and Oba) uses a static permittivity of 34. Of two sites it is on the one that is lowest at a charge of +1, by 0.29 eV in PBEsol. Its other charges were started only there, and on another site its levels may differ.", "VASP then ran HSE06 on two of the defect's structures and on the perfect cell, with the atoms held. Those are the states that were stable in r²SCAN or might become so, and the hybrid hasn't tested any other charge. The valence-band top is the perfect cell's highest level, moved by r²SCAN's step from its k-point to the true top, and the gap of 3.9 eV is HSE06's by our DFT code. These values leave out spin–orbit coupling, which narrows the ground state's gap by 0.10 eV.", "As the Fermi level rises through the gap, the defect's charge goes from +1 to 0. (+1/0) lies 3.34 eV above the valence-band top and 0.59 eV below the conduction-band bottom. No negative state was found to be stable in the gap (but no starting structure put a second electron into the first one's distortion).", "Counting from the valence-band top, the study from r²SCAN's energies, in the same gap, has (+1/0) at 3.20 eV. That study's energy at a charge of 0 isn't plain r²SCAN's, whose self-interaction tends to spread a carrier. The trapped electron's energy is taken from its orbital, as calculated in the same structure without that carrier.", "At a charge of +1, it has 1 W at 2.37 Å, 2 Sc at 2.40 Å and 5 O at 2.82 to 2.87 Å, where O had 1 W at 1.93 Å, 2 Sc at 2.11 Å and 5 O at 2.72 to 2.86 Å. At a charge of 0, with one unpaired electron and 77% of the atoms' spin on one W, it has 1 W at 2.38 Å, 2 Sc at 2.40 Å and 5 O at 2.82 to 2.87 Å, where O had 1 W at 1.93 Å, 2 Sc at 2.11 Å and 5 O at 2.72 to 2.86 Å.", "With self-interaction taken out, the study in r²SCAN traps an electron 0.73 eV from the conduction-band bottom, at a charge of 0. Methods can differ by half an eV or more on such a carrier, even on one structure.", "At a charge of −1 the extra electrons spread widely from each of the search's usual starting structures that settled in PBEsol, whose conduction band lies too low. So four distorted starting structures were relaxed again at a k-point where that band lies 0.13 eV higher. None gave a settled structure with those electrons localised in the gap. A DX centre isn't ruled out.", "The remaining notes are on the crystal's structure and ground state.", "The crystal lies 9 meV per atom above another structure of this formula, one built by analogy with a form of Sc₂TeO₆, in space group P321."], "on_the_method": {"known_error": "Twenty donors' levels were 0.13 eV from measured ones on average, but the eight deeper than 0.1 eV were 0.3 off and the worst 1.2."}}, "run_times": {"this_property": ["Our DFT code, r²SCAN single point (18 atoms, 75 k-points): 6 s on 4 vCPUs (AMD EPYC).", "Our DFT code, HSE06 single point with band energies (18 atoms, 75 k-points, bands at 3 k-points): 92 s on 16 vCPUs (AMD EPYC).", "Our DFT code, r²SCAN single point with band energies (18 atoms, 108 k-points, bands at 4 k-points): 9 s on 4 vCPUs (AMD EPYC).", "Our DFT code, r²SCAN DFPT Γ-point phonons, permittivity and Born charges with their ground state (18 atoms, 64 k-points, further k-points of its own for the field's response): 36 s on 16 vCPUs (AMD EPYC).", "pydefect, finite-size charge corrections, 15 runs: 2 to 5 s each on 4 vCPUs (AMD EPYC), summing to 47 s.", "Its runs, timed or not, include those on the perfect crystal, and the semilocal search for the defect's structures."]}}